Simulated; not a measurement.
{"formula": "Ba6Pd2Ge", "space_group": "Fmmm", "property": "Bader charges", "method": {"name": "r²SCAN+rVV10, with Bader's analysis of the density", "program": "our DFT code", "known_error": "In our tests on over 100 crystals, our DFT code's and VASP's mean charges of an element differed by 0.01 e in the median, and by about 0.3 e at most, in perchlorates, where our DFT code's match a calculation with all the electrons."}, "notes": ["A Bader charge is not an oxidation state: in a salt it's usually smaller, and in an alloy it also counts how the atoms share the space.", "Our own script averages the atoms' charges, and gives any maximum of the density on a bond between two like atoms of a non-metal or metalloid to those atoms.", "Electrons between the atoms, as in an electride, count as an atom's unless the density has a maximum there."], "values": {"mean_charges_e": {"Ba": 0.82, "Pd": -1.56, "Ge": -1.79}, "mean_basin_volumes_Å3": {"Ba": 41.0, "Pd": 38.7, "Ge": 41.7}}, "structure": {"cell": {"a": 5.612, "b": 15.513, "c": 16.773}, "sites": [["Ba", "8h", 0, 0.3806, 0], ["Ba", "16m", 0, 0.116, 0.1687], ["Pd", "8i", 0, 0, 0.3366], ["Ge", "4a", 0, 0, 0]], "relaxed_in": "r²SCAN+rVV10", "starting_structure": "a calculated one from the Alexandria database"}, "ground_state": {"method": "r²SCAN+rVV10", "program": "our DFT code", "energy_above_hull_meV_per_atom": 77, "magnetic_order": "none"}, "run_times": {"this_property": ["Our DFT code, r²SCAN+rVV10 single point with Bader charges (9 atoms, 324 k-points): 28 s on 16 vCPUs (Intel Xeon)."]}}